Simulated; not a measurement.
{"formula": "La3ScSn12", "space_group": "P4/mmm", "property": "relaxed structure and formation energy", "method": {"name": "r²SCAN", "program": "dft", "known_error": "On alloys and other crystals with few anions or none in our tests, it missed measured formation enthalpies by 0.05 eV per atom and volumes by 1.5% on average. Its competing phases and elements may have used any of our builds. Put on one zero, their energies agreed within 0.13 meV per atom in nine of ten, but about one magnetic run in fifty ended in another state."}, "notes": ["A learned potential took the relaxation's first steps, and DFT finished it. No distortion of lower symmetry was looked for, except any that an order of spins or orbitals brings, so the crystal may be unstable against one.", "The values with spin–orbit coupling rest on a further run, with no atom moved. All the others leave it out.", "The hull is built from a list of measured and predicted phases of these elements, in the same method. Most of those were relaxed by a learned potential and then loosely by DFT, which in a few left the potential's cell as it was.", "In our tests the cohesive energies of 22 transition metals missed by 0.4 eV per atom on average, and a compound carries its elements' errors in proportion.", "The states at the Fermi level are averaged over about 0.1 eV.", "A label such as La1 counts that element's sites, in the structure's order.", "The formation energy is relative to double hcp La, hcp Sc (ferromagnetic in r²SCAN, unlike the real metal; the moments lower that metal by about 40 meV per Sc atom) and grey Sn.", "Our list of phases has no other structure of this formula, so none was compared.", "r²SCAN puts grey tin, the reference for Sn, about 0.1 eV per atom too far below white tin, the metal (against the real difference in Mehl et al., arXiv:2010.07168). So a metal's formation energy can be about 0.1 eV too high for each Sn atom, as our fit to measured intermetallics also finds, with a wide scatter. That changes its energy above the hull only where elemental Sn is a competing phase."], "values": {"formation_energy_eV_per_atom": -0.474, "energy_above_hull_meV_per_atom": 35, "cohesive_energy_eV_per_atom": 3.91, "band_gap_eV": 0.0, "states_at_fermi_level_per_eV_per_atom": 0.62, "unenhanced_sommerfeld_coefficient_mJ_per_K2_per_mol_of_atoms": 1.47, "density_g_per_cm3": 7.3, "volume_Å3_per_atom": 26.8, "magnetic_order": "none", "formation_energy_with_spin_orbit_eV_per_atom": -0.474, "band_gap_with_spin_orbit_eV": 0.0, "states_at_fermi_level_with_spin_orbit_per_eV_per_atom": 0.64, "dimensions_of_bonding": 3, "is_polar": false, "nearest_neighbours_Å": {"Sc–Sn": 3.22, "Sn–Sn": 3.22, "La–Sn": 3.38}, "neighbours": {"La1 and La2": "12 Sn at 3.38 to 3.41 Å [cuboctahedron]", "Sc": "12 Sn (8 at 3.22 and 4 at 3.38 Å) [cuboctahedron]", "Sn1, Sn3 and Sn4": "4 La at 3.38 to 3.39 Å and 8 Sn at 3.38 to 3.41 Å", "Sn2": "8 Sn at 3.22 Å and 4 Sc at 3.38 Å [cuboctahedron]", "Sn5": "2 Sc at 3.22 Å, 8 Sn (2 at 3.22, 4 at 3.38 and 2 at 3.41 Å) and 2 La at 3.41 Å [cuboctahedron]"}, "lowest_mixture_of_other_formulas": [{"formula": "La2Sn5", "space_group": "Cmmm", "share_of_atoms": 0.656, "formation_energy_eV_per_atom": -0.641, "structure_is_from": "the Materials Project"}, {"formula": "ScSn2", "space_group": "I4_1/amd", "share_of_atoms": 0.188, "formation_energy_eV_per_atom": -0.473, "structure_is_from": "the Materials Project"}, {"formula": "Sn", "share_of_atoms": 0.156}], "energy_above_that_mixture_meV_per_atom": 35}, "structure": {"cell": {"a": 4.78, "c": 18.766}, "sites": [["La", "1a", 0, 0, 0], ["La", "2g", 0, 0, 0.2556], ["Sc", "1b", 0, 0, 0.5], ["Sn", "1c", 0.5, 0.5, 0], ["Sn", "1d", 0.5, 0.5, 0.5], ["Sn", "2h", 0.5, 0.5, 0.2556], ["Sn", "4i", 0, 0.5, 0.1282], ["Sn", "4i", 0, 0.5, 0.3854]], "relaxed_in": "r²SCAN", "before_relaxation": {"source": "a calculated one from the Alexandria database", "space_group": "P4/mmm", "cell": {"a": 4.781, "c": 18.876}, "sites": [["La", "1a", 0, 0, 0], ["La", "2g", 0, 0, 0.2556], ["Sc", "1b", 0, 0, 0.5], ["Sn", "1c", 0.5, 0.5, 0], ["Sn", "1d", 0.5, 0.5, 0.5], ["Sn", "2h", 0.5, 0.5, 0.2569], ["Sn", "4i", 0, 0.5, 0.1284], ["Sn", "4i", 0, 0.5, 0.385]]}}, "notes_on_the_results": {"notes": ["The relaxed crystal is itself among the listed phases, one from Alexandria.", "No moments survive from a start with parallel spins."]}, "run_times": {"relaxation_and_ground_state": ["The learned potential PET-MAD, first guess at the structure, which DFT may not use (16 atoms): 11 s on 4 vCPUs (AMD EPYC).", "r²SCAN single point, 3 runs (16 atoms): from 17 s (72 k-points, light settings) to 30 s (72 k-points, spin-polarised, light settings) on 4 vCPUs (Intel Xeon), summing to 72 s.", "r²SCAN single point (16 atoms, 512 k-points): 15 s on 16 vCPUs (AMD EPYC).", "r²SCAN relaxation (16 atoms, 98 k-points, 4 steps): 7 s on 16 vCPUs (AMD EPYC).", "r²SCAN single point with band energies (16 atoms, 128 k-points, bands at 75 k-points): 27 s on 16 vCPUs (Intel Xeon).", "r²SCAN single point with density of states (16 atoms, 50 k-points, 400-point k-mesh for the density of states): 12 s on 16 vCPUs (Intel Xeon).", "r²SCAN+SOC single point with density of states (16 atoms, 50 k-points, 400-point k-mesh for the density of states): 73 s on 16 vCPUs (Intel Xeon).", "Together these used 41 vCPU-minutes."]}}